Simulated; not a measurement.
{"subject": "A step of wet etching: the Si–N bond of Si(NH₂)₂(OH)–NHSiH₃, attacked in water by HF, with 2 further water molecules", "context": "The cluster is a free molecule that stands for one site of silicon nitride, with no lattice to hold it. The etchant is met in dilute HF. Clusters and etchants are crossed systematically, so this needn't be a workable etch, and one step's rate isn't a film's etch rate.", "cluster_smiles": "N[Si:1](N)(O)[NH:2][SiH3]", "etchant_smiles": "[FH:3]", "numbered_atoms": "1 is the centre, 2 leaves it, and 3 or an atom like it attacks. Protons on N, O, S and halogens are free to move, so the names are of the starting forms.", "total_charge": 0, "method": {"search": "A learned potential (OrbMol-v2), with a correction for the solvent that we fitted to DFT, searched at random for the complexes, intermediates and saddles, with protons passing directly or by way of the other molecules. It kept only paths on which the named etchant breaks the named bond, though a water may bind the centre too, and which leave the cluster's other bonds whole. So an attack by another of the molecules, on another bond or on a capping group may be faster. Most of that search ran on a quicker network that we taught to copy the potential, which then refined the lowest. All structures are closed shells, so no path by way of radicals, or of the solid's own electrons and holes, was searched.", "structures_and_vibrations": "B3LYP-D4 in PySCF, in a C-PCM continuum of water with SMD's radii (but at least 2 Å for metals), then converged the lowest candidates, followed each saddle downhill to both its ends by relaxations in short steps, and gave the vibrations, by differences of its forces. Its basis is def2-SVP on H to F, and def2-TZVP on heavier atoms without the main groups' f functions, with diffuse functions on N, chalcogens and halogens. Every structure, vibration and energy here is from DFT or beyond. ", "energies": "Final energies are single points by PySCF, in the def2-TZVPD basis with density fitting, in SMD's continuum of water at 25 °C, with SMD18's radii for Br and I and at least 2 Å for each metal. Elements past Kr have def2's scalar-relativistic core potentials, and there is no other relativity, no spin–orbit coupling and no counterpoise correction. The second continuum is C-PCM, with 1.2 times the van der Waals radii (1.32 Å for H, and at least 2.4 Å for metals) and no surface tensions. The values in a vacuum are on the same structures. There most ions with two or more negative charges don't bind their last electrons, which only the basis holds in. CCSD(T) is a composite estimate of its basis limit in a vacuum, with ωB97M-V's solvation energy added: Hartree–Fock in quadruple zeta, MP2's correlation extrapolated from triple and quadruple zeta (both by PySCF), and Psi4's DLPNO-CCSD(T) less its local MP2 in triple zeta, with its normal cut-offs, but for a tight one on pairs and looser ones on triples. The bases are jun-cc-pV(n+d)Z for H, B to F and Al to Cl, cc-pwCVnZ for the d block, and aug-cc-pwCVnZ less its highest diffuse shell for the heavier p block, with core potentials from Cu on. The d block's outer cores and the heavier p block's d shells are correlated, and other cores are frozen. On 14 small reactions of ours, the local approximation was 0.014 eV (0.6% of their mean size) from canonical CCSD(T) on average, and at most 0.04 eV (3%), and bound every complex a little too weakly.", "charges_and_bond_orders": "Charges, Wiberg's bond orders (both in intrinsic atomic orbitals) and frontier levels are ωB97M-V's in SMD. Atoms are numbered by their lines in that point's own structure, and angles are in degrees.", "free_energies": "A free energy adds to each method's energy the zero-point and thermal terms of a rigid rotor and harmonic oscillator, with Grimme's free-rotor entropy for soft modes, at 1 mol/L. Each state is the lowest arrangement that was found for it, with no symmetry number or entropy of conformers, so values are for one bond. Changes of conformer and of hydrogen bonds, the moves of protons away from an intermediate's centre or within the reactants' and products' complexes, and a metal's uptake of water are all taken to be fast.", "barriers_and_rates": "The barrier is the largest rise in free energy along the path, from the separate reactants, their complex, or any intermediate that is reached before that rise's top. B3LYP-D4, with estimated thermal terms, judges which minima off the path are so reached. But where such a minimum seemed deep enough to raise the barrier, and its way in lay within about 30 kJ/mol of that top, ωB97M-V at 25 °C settles it for all methods. Every method's barrier is along the path that is lowest by ωB97M-V, which needn't be its own lowest. Rates are Eyring's, with no tunnelling or recrossing. The continuum is that of pure water at 25 °C at every temperature, which is a rough stand-in for a hot or concentrated bath, and its own entropy is counted in the energy. Bringing molecules together costs a gas's entropy here, so a barrier from the separate reactants probably grows too fast with temperature, by roughly 15 kJ/mol in 100 K, and these rates give no reliable activation energy."}, "known_errors": "These calculations missed their check against measurements, in every method. On 31 measured rates of molecules in water, ωB97M-V's barriers are 13 kJ/mol (17%) off on average, which is over a hundredfold in rate. It orders 49 of 53 clearly different pairs of molecules' rates rightly, but its differences are about as far off as the measured ones are large. Against 19 etch rates of Si, Ge and their compounds, each taken as one site's barrier, it's 27 kJ/mol (30%) off, and orders only 16 of 21 clear pairs rightly, so it doesn't predict selectivities. Its 22 activation energies are 30 kJ/mol (51%) too low on average. No molecule tested an oxidation, fluoride's attack on Si, or any bond of Si or Ge but Si–O, and nothing tested HfO₂, ZrO₂, a low-k film or any III–V compound but AlN. For Si–N bonds, ωB97M-V's barriers are 38 kJ/mol (40%) too low on average against six etch rates of silicon nitride, and they wrongly make it faster than silica in dilute HF. In our own tests, three new searches in place of the one, with an earlier and less thorough way of following them up, moved 102 barriers by 4 kJ/mol (6%) on average, 13 of them by over 10, and by at most 26. Converging and vibrating the structures again in a triple-zeta basis on every atom moved 21 smaller cases' barriers by 1.2 kJ/mol (1.4%) on average, and by at most 4. The forces leave out the grid's response. Adding it, on a finer grid, moved 34 structures' free energies by 0.3 kJ/mol on average (0.4% of a typical barrier), and by at most 3.", "separate_reactants": {"about": "The zero of every level is the cluster alone at 1 mol/L, and the etchant together with its waters at 1 mol/L, each in the continuum.", "cluster": {"centre": "Si2", "centre's_charge": 1.8, "centre's_neighbours": [{"atoms": "Si2–N5", "group": "NH(Si), which leaves", "length_ang": 1.723, "bond_order": 0.75, "charge": -1.21, "hydrogen_bonds_accepted": 0}, {"atoms": "Si2–N1", "group": "NH₂", "length_ang": 1.705, "bond_order": 0.84, "charge": -1.05, "hydrogen_bonds_accepted": 0, "angle_from_the_leaving_atom": 107}, {"atoms": "Si2–N3", "group": "NH₂", "length_ang": 1.713, "bond_order": 0.81, "charge": -1.06, "hydrogen_bonds_accepted": 0, "angle_from_the_leaving_atom": 121}, {"atoms": "Si2–O4", "group": "OH", "length_ang": 1.667, "bond_order": 0.7, "charge": -0.92, "hydrogen_bonds_accepted": 0, "angle_from_the_leaving_atom": 100}], "highest_filled_eV": -9.376, "lowest_empty_eV": 0.776}, "etchant_with_its_waters": {"molecules": "HF + 2 H₂O", "highest_filled_eV": -11.916}}, "mechanism": "associative: the centre takes a new group, and the bond breaks afterwards", "lowest_path_found": [{"point": "the reactants' complex", "molecules": "Si₂H₁₀N₃O⁺ + F⁻ + 2 H₂O", "free_energy_at_25_C_kJ_per_mol": {"ωB97M-V": -1.5, "PBE0-D3(BJ)": -10.0, "r²SCAN-D4": -13.7, "LC-ωPBE-D3(BJ)": -4.7, "CCSD(T)": 4.4, "ωB97M-V in C-PCM": 4.3}, "energy_without_thermal_terms_by_ωB97M-V_kJ_per_mol": -65.7, "centre": "Si2", "centre's_charge": 1.83, "centre's_neighbours": [{"atoms": "Si2–N5", "group": "NH(Si), which leaves", "length_ang": 1.694, "bond_order": 0.82, "charge": -1.21, "hydrogen_bonds_accepted": 0}, {"atoms": "Si2–N1", "group": "NH₂", "length_ang": 1.684, "bond_order": 0.88, "charge": -1.04, "hydrogen_bonds_accepted": 0, "angle_from_the_leaving_atom": 110}, {"atoms": "Si2–N3", "group": "NH₃", "length_ang": 1.844, "bond_order": 0.54, "charge": -0.82, "hydrogen_bonds_accepted": 0, "angle_from_the_leaving_atom": 103}, {"atoms": "Si2–O4", "group": "OH", "length_ang": 1.625, "bond_order": 0.8, "charge": -0.93, "hydrogen_bonds_accepted": 0, "angle_from_the_leaving_atom": 120}]}, {"point": "saddle 1", "what": "Between the two ends of its descents, Si2–O9 forms.", "unstable_mode_per_cm": "103i", "that_mode_mostly_changes": ["Si2–O9"], "free_energy_at_25_C_kJ_per_mol": {"ωB97M-V": 15.7, "PBE0-D3(BJ)": 15.8, "r²SCAN-D4": 9.2, "LC-ωPBE-D3(BJ)": 13.8, "CCSD(T)": 24.2, "ωB97M-V in C-PCM": 22.8}, "energy_without_thermal_terms_by_ωB97M-V_kJ_per_mol": -45.3, "centre": "Si2", "centre's_charge": 1.78, "centre's_neighbours": [{"atoms": "Si2–N5", "group": "NH(Si), which leaves", "length_ang": 1.718, "bond_order": 0.75, "charge": -1.21, "hydrogen_bonds_accepted": 0}, {"atoms": "Si2–N1", "group": "NH₂", "length_ang": 1.693, "bond_order": 0.88, "charge": -1.04, "hydrogen_bonds_accepted": 0, "angle_from_the_leaving_atom": 119}, {"atoms": "Si2–N3", "group": "NH₃", "length_ang": 1.915, "bond_order": 0.47, "charge": -0.77, "hydrogen_bonds_accepted": 0, "angle_from_the_leaving_atom": 99}, {"atoms": "Si2–O4", "group": "OH", "length_ang": 1.637, "bond_order": 0.78, "charge": -0.94, "hydrogen_bonds_accepted": 0, "angle_from_the_leaving_atom": 112}, {"atoms": "Si2–O9", "group": "OH₂", "length_ang": 2.271, "bond_order": 0.22, "charge": -0.75, "hydrogen_bonds_accepted": 0, "angle_from_the_leaving_atom": 89}]}, {"point": "intermediate 1", "what": "an adduct", "molecules": "Si₂H₁₂N₃O₂⁺ + F⁻ + H₂O", "free_energy_at_25_C_kJ_per_mol": {"ωB97M-V": -0.8, "PBE0-D3(BJ)": -1.4, "r²SCAN-D4": -9.3, "LC-ωPBE-D3(BJ)": -4.1, "CCSD(T)": 5.1, "ωB97M-V in C-PCM": 9.5}, "energy_without_thermal_terms_by_ωB97M-V_kJ_per_mol": -67.6, "centre": "Si2", "centre's_charge": 1.77, "centre's_neighbours": [{"atoms": "Si2–N5", "group": "NH(Si), which leaves", "length_ang": 1.735, "bond_order": 0.74, "charge": -1.19, "hydrogen_bonds_accepted": 0}, {"atoms": "Si2–N1", "group": "NH₂", "length_ang": 1.715, "bond_order": 0.82, "charge": -1.05, "hydrogen_bonds_accepted": 0, "angle_from_the_leaving_atom": 123}, {"atoms": "Si2–N3", "group": "NH₃", "length_ang": 1.964, "bond_order": 0.44, "charge": -0.76, "hydrogen_bonds_accepted": 0, "angle_from_the_leaving_atom": 92}, {"atoms": "Si2–O4", "group": "OH", "length_ang": 1.672, "bond_order": 0.71, "charge": -0.94, "hydrogen_bonds_accepted": 0, "angle_from_the_leaving_atom": 117}, {"atoms": "Si2–O9", "group": "OH₂", "length_ang": 1.893, "bond_order": 0.41, "charge": -0.72, "hydrogen_bonds_accepted": 0, "angle_from_the_leaving_atom": 89}]}, {"point": "saddle 2", "what": "Between the two ends of its descents, H22 moves from O9 to F7.", "unstable_mode_per_cm": "64i", "that_mode_mostly_changes": [], "free_energy_at_25_C_kJ_per_mol": {"ωB97M-V": -6.6, "PBE0-D3(BJ)": -6.5, "r²SCAN-D4": -15.0, "LC-ωPBE-D3(BJ)": -9.4, "CCSD(T)": -2.2, "ωB97M-V in C-PCM": 0.0}, "energy_without_thermal_terms_by_ωB97M-V_kJ_per_mol": -66.5, "note": "By ωB97M-V, with the thermal terms, it lies under a neighbouring minimum, and so is no barrier from that side.", "centre": "Si2", "centre's_charge": 1.77, "centre's_neighbours": [{"atoms": "Si2–N5", "group": "NH(Si), which leaves", "length_ang": 1.738, "bond_order": 0.74, "charge": -1.19, "hydrogen_bonds_accepted": 0}, {"atoms": "Si2–N1", "group": "NH₂", "length_ang": 1.719, "bond_order": 0.81, "charge": -1.05, "hydrogen_bonds_accepted": 0, "angle_from_the_leaving_atom": 124}, {"atoms": "Si2–N3", "group": "NH₃", "length_ang": 1.99, "bond_order": 0.42, "charge": -0.76, "hydrogen_bonds_accepted": 0, "angle_from_the_leaving_atom": 90}, {"atoms": "Si2–O4", "group": "OH", "length_ang": 1.683, "bond_order": 0.69, "charge": -0.93, "hydrogen_bonds_accepted": 0, "angle_from_the_leaving_atom": 116}, {"atoms": "Si2–O9", "group": "OH", "length_ang": 1.828, "bond_order": 0.47, "charge": -0.78, "hydrogen_bonds_accepted": 1, "angle_from_the_leaving_atom": 91}], "other_changing_bonds": [{"atoms": "F7–H22", "length_ang": 1.114, "bond_order": 0.43}, {"atoms": "O9–H22", "length_ang": 1.228, "bond_order": 0.4}]}, {"point": "intermediate 2", "what": "an adduct", "molecules": "Si₂H₁₁N₃O₂ + HF + H₂O", "free_energy_at_25_C_kJ_per_mol": {"ωB97M-V": -8.5, "PBE0-D3(BJ)": -13.3, "r²SCAN-D4": -20.7, "LC-ωPBE-D3(BJ)": -13.0, "CCSD(T)": -4.6, "ωB97M-V in C-PCM": -4.4}, "energy_without_thermal_terms_by_ωB97M-V_kJ_per_mol": -77.2, "centre": "Si2", "centre's_charge": 1.79, "centre's_neighbours": [{"atoms": "Si2–N5", "group": "NH(Si), which leaves", "length_ang": 1.731, "bond_order": 0.77, "charge": -1.18, "hydrogen_bonds_accepted": 0}, {"atoms": "Si2–N1", "group": "NH₂", "length_ang": 1.799, "bond_order": 0.64, "charge": -0.92, "hydrogen_bonds_accepted": 1, "angle_from_the_leaving_atom": 121}, {"atoms": "Si2–N3", "group": "NH₃", "length_ang": 2.032, "bond_order": 0.4, "charge": -0.77, "hydrogen_bonds_accepted": 0, "angle_from_the_leaving_atom": 89}, {"atoms": "Si2–O4", "group": "OH", "length_ang": 1.672, "bond_order": 0.72, "charge": -0.93, "hydrogen_bonds_accepted": 0, "angle_from_the_leaving_atom": 122}, {"atoms": "Si2–O9", "group": "OH", "length_ang": 1.749, "bond_order": 0.57, "charge": -0.89, "hydrogen_bonds_accepted": 1, "angle_from_the_leaving_atom": 95}]}, {"point": "saddle 3", "what": "Between the two ends of its descents, H23 moves from F7 to N1.", "unstable_mode_per_cm": "125i", "that_mode_mostly_changes": ["N1–H23", "F7–H23"], "free_energy_at_25_C_kJ_per_mol": {"ωB97M-V": -8.8, "PBE0-D3(BJ)": -13.9, "r²SCAN-D4": -21.6, "LC-ωPBE-D3(BJ)": -14.1, "CCSD(T)": -4.2, "ωB97M-V in C-PCM": -4.3}, "energy_without_thermal_terms_by_ωB97M-V_kJ_per_mol": -76.2, "note": "By ωB97M-V, with the thermal terms, it lies under a neighbouring minimum, and so is no barrier from that side.", "centre": "Si2", "centre's_charge": 1.79, "centre's_neighbours": [{"atoms": "Si2–N5", "group": "NH(Si), which leaves", "length_ang": 1.73, "bond_order": 0.77, "charge": -1.18, "hydrogen_bonds_accepted": 0}, {"atoms": "Si2–N1", "group": "NH₂", "length_ang": 1.807, "bond_order": 0.62, "charge": -0.91, "hydrogen_bonds_accepted": 1, "angle_from_the_leaving_atom": 120}, {"atoms": "Si2–N3", "group": "NH₃", "length_ang": 2.03, "bond_order": 0.4, "charge": -0.77, "hydrogen_bonds_accepted": 0, "angle_from_the_leaving_atom": 89}, {"atoms": "Si2–O4", "group": "OH", "length_ang": 1.671, "bond_order": 0.72, "charge": -0.92, "hydrogen_bonds_accepted": 0, "angle_from_the_leaving_atom": 122}, {"atoms": "Si2–O9", "group": "OH", "length_ang": 1.747, "bond_order": 0.58, "charge": -0.89, "hydrogen_bonds_accepted": 1, "angle_from_the_leaving_atom": 95}], "other_changing_bonds": [{"atoms": "N1–H23", "length_ang": 1.304, "bond_order": 0.42}, {"atoms": "F7–H23", "length_ang": 1.136, "bond_order": 0.41}]}, {"point": "intermediate 3", "what": "an adduct", "molecules": "Si₂H₁₂N₃O₂⁺ + F⁻ + H₂O", "free_energy_at_25_C_kJ_per_mol": {"ωB97M-V": -35.0, "PBE0-D3(BJ)": -37.4, "r²SCAN-D4": -46.9, "LC-ωPBE-D3(BJ)": -38.3, "CCSD(T)": -28.9, "ωB97M-V in C-PCM": -26.7}, "energy_without_thermal_terms_by_ωB97M-V_kJ_per_mol": -118.1, "centre": "Si2", "centre's_charge": 1.8, "centre's_neighbours": [{"atoms": "Si2–N5", "group": "NH(Si), which leaves", "length_ang": 1.729, "bond_order": 0.79, "charge": -1.18, "hydrogen_bonds_accepted": 0}, {"atoms": "Si2–N1", "group": "NH₃", "length_ang": 1.978, "bond_order": 0.43, "charge": -0.76, "hydrogen_bonds_accepted": 0, "angle_from_the_leaving_atom": 90}, {"atoms": "Si2–N3", "group": "NH₃", "length_ang": 2.0, "bond_order": 0.43, "charge": -0.77, "hydrogen_bonds_accepted": 0, "angle_from_the_leaving_atom": 92}, {"atoms": "Si2–O4", "group": "OH", "length_ang": 1.66, "bond_order": 0.72, "charge": -0.95, "hydrogen_bonds_accepted": 0, "angle_from_the_leaving_atom": 119}, {"atoms": "Si2–O9", "group": "OH", "length_ang": 1.659, "bond_order": 0.74, "charge": -0.96, "hydrogen_bonds_accepted": 0, "angle_from_the_leaving_atom": 123}]}, {"point": "saddle 4", "what": "Between the two ends of its descents, Si2–F7 forms.", "unstable_mode_per_cm": "125i", "that_mode_mostly_changes": ["Si2–F7"], "free_energy_at_25_C_kJ_per_mol": {"ωB97M-V": 2.1, "PBE0-D3(BJ)": 5.4, "r²SCAN-D4": -7.2, "LC-ωPBE-D3(BJ)": 1.3, "CCSD(T)": 11.8, "ωB97M-V in C-PCM": 9.3}, "energy_without_thermal_terms_by_ωB97M-V_kJ_per_mol": -75.8, "centre": "Si2", "centre's_charge": 1.81, "centre's_neighbours": [{"atoms": "Si2–N5", "group": "NH(Si), which leaves", "length_ang": 1.725, "bond_order": 0.74, "charge": -1.2, "hydrogen_bonds_accepted": 0}, {"atoms": "Si2–N1", "group": "NH₃", "length_ang": 1.973, "bond_order": 0.42, "charge": -0.76, "hydrogen_bonds_accepted": 0, "angle_from_the_leaving_atom": 98}, {"atoms": "Si2–N3", "group": "NH₃", "length_ang": 1.983, "bond_order": 0.43, "charge": -0.76, "hydrogen_bonds_accepted": 0, "angle_from_the_leaving_atom": 98}, {"atoms": "Si2–O4", "group": "OH", "length_ang": 1.677, "bond_order": 0.7, "charge": -0.93, "hydrogen_bonds_accepted": 0, "angle_from_the_leaving_atom": 104}, {"atoms": "Si2–F7", "group": "F", "length_ang": 2.641, "bond_order": 0.1, "charge": -0.76, "hydrogen_bonds_accepted": 2, "angle_from_the_leaving_atom": 174}, {"atoms": "Si2–O9", "group": "OH", "length_ang": 1.685, "bond_order": 0.69, "charge": -0.95, "hydrogen_bonds_accepted": 0, "angle_from_the_leaving_atom": 106}]}, {"point": "intermediate 4", "what": "an adduct", "molecules": "Si₂H₁₂N₃O₂F + H₂O", "free_energy_at_25_C_kJ_per_mol": {"ωB97M-V": -63.4, "PBE0-D3(BJ)": -56.1, "r²SCAN-D4": -68.1, "LC-ωPBE-D3(BJ)": -63.1, "CCSD(T)": -59.5, "ωB97M-V in C-PCM": -55.5}, "energy_without_thermal_terms_by_ωB97M-V_kJ_per_mol": -138.9, "centre": "Si2", "centre's_charge": 1.81, "centre's_neighbours": [{"atoms": "Si2–N5", "group": "NH(Si), which leaves", "length_ang": 1.785, "bond_order": 0.64, "charge": -1.2, "hydrogen_bonds_accepted": 0}, {"atoms": "Si2–N1", "group": "NH₃", "length_ang": 1.987, "bond_order": 0.41, "charge": -0.75, "hydrogen_bonds_accepted": 0, "angle_from_the_leaving_atom": 93}, {"atoms": "Si2–N3", "group": "NH₃", "length_ang": 1.983, "bond_order": 0.42, "charge": -0.75, "hydrogen_bonds_accepted": 0, "angle_from_the_leaving_atom": 93}, {"atoms": "Si2–O4", "group": "OH", "length_ang": 1.761, "bond_order": 0.57, "charge": -0.9, "hydrogen_bonds_accepted": 1, "angle_from_the_leaving_atom": 91}, {"atoms": "Si2–F7", "group": "F", "length_ang": 1.747, "bond_order": 0.47, "charge": -0.66, "hydrogen_bonds_accepted": 0, "angle_from_the_leaving_atom": 180}, {"atoms": "Si2–O9", "group": "OH", "length_ang": 1.742, "bond_order": 0.59, "charge": -0.94, "hydrogen_bonds_accepted": 0, "angle_from_the_leaving_atom": 90}]}, {"point": "saddle 5", "what": "Between the two ends of its descents, H15 moves from O8 to N5.", "unstable_mode_per_cm": "562i", "that_mode_mostly_changes": ["O8–H15", "N5–H15"], "free_energy_at_25_C_kJ_per_mol": {"ωB97M-V": -18.6, "PBE0-D3(BJ)": -19.6, "r²SCAN-D4": -35.4, "LC-ωPBE-D3(BJ)": -22.5, "CCSD(T)": -11.7, "ωB97M-V in C-PCM": -3.5}, "energy_without_thermal_terms_by_ωB97M-V_kJ_per_mol": -94.2, "note": "By ωB97M-V, with the thermal terms, it lies under a neighbouring minimum, and so is no barrier from that side.", "centre": "Si2", "centre's_charge": 1.81, "centre's_neighbours": [{"atoms": "Si2–N5", "group": "NH₂(Si), which leaves", "length_ang": 1.915, "bond_order": 0.5, "charge": -1.01, "hydrogen_bonds_accepted": 0}, {"atoms": "Si2–N1", "group": "NH₃", "length_ang": 1.949, "bond_order": 0.46, "charge": -0.78, "hydrogen_bonds_accepted": 0, "angle_from_the_leaving_atom": 90}, {"atoms": "Si2–N3", "group": "NH₃", "length_ang": 1.993, "bond_order": 0.42, "charge": -0.76, "hydrogen_bonds_accepted": 0, "angle_from_the_leaving_atom": 173}, {"atoms": "Si2–O4", "group": "OH", "length_ang": 1.729, "bond_order": 0.62, "charge": -0.95, "hydrogen_bonds_accepted": 0, "angle_from_the_leaving_atom": 94}, {"atoms": "Si2–F7", "group": "F", "length_ang": 1.724, "bond_order": 0.47, "charge": -0.64, "hydrogen_bonds_accepted": 0, "angle_from_the_leaving_atom": 89}, {"atoms": "Si2–O9", "group": "OH", "length_ang": 1.722, "bond_order": 0.61, "charge": -0.96, "hydrogen_bonds_accepted": 0, "angle_from_the_leaving_atom": 94}], "other_changing_bonds": [{"atoms": "N5–H15", "length_ang": 1.188, "bond_order": 0.54}, {"atoms": "O8–H15", "length_ang": 1.356, "bond_order": 0.32}]}, {"point": "intermediate 5", "what": "an adduct", "molecules": "Si₂H₁₃N₃O₂F⁺ + OH⁻", "free_energy_at_25_C_kJ_per_mol": {"ωB97M-V": -13.8, "PBE0-D3(BJ)": -13.7, "r²SCAN-D4": -28.2, "LC-ωPBE-D3(BJ)": -17.6, "CCSD(T)": -7.9, "ωB97M-V in C-PCM": 3.7}, "energy_without_thermal_terms_by_ωB97M-V_kJ_per_mol": -94.7, "centre": "Si2", "centre's_charge": 1.81, "centre's_neighbours": [{"atoms": "Si2–N5", "group": "NH₂(Si), which leaves", "length_ang": 1.941, "bond_order": 0.48, "charge": -0.98, "hydrogen_bonds_accepted": 0}, {"atoms": "Si2–N1", "group": "NH₃", "length_ang": 1.982, "bond_order": 0.43, "charge": -0.75, "hydrogen_bonds_accepted": 0, "angle_from_the_leaving_atom": 88}, {"atoms": "Si2–N3", "group": "NH₃", "length_ang": 1.932, "bond_order": 0.47, "charge": -0.78, "hydrogen_bonds_accepted": 0, "angle_from_the_leaving_atom": 89}, {"atoms": "Si2–O4", "group": "OH", "length_ang": 1.719, "bond_order": 0.61, "charge": -0.96, "hydrogen_bonds_accepted": 0, "angle_from_the_leaving_atom": 87}, {"atoms": "Si2–F7", "group": "F", "length_ang": 1.723, "bond_order": 0.47, "charge": -0.64, "hydrogen_bonds_accepted": 0, "angle_from_the_leaving_atom": 87}, {"atoms": "Si2–O9", "group": "OH", "length_ang": 1.728, "bond_order": 0.62, "charge": -0.95, "hydrogen_bonds_accepted": 0, "angle_from_the_leaving_atom": 178}]}, {"point": "saddle 6", "what": "Between the two ends of its descents, H12 moves from N3 to O8.", "unstable_mode_per_cm": "987i", "that_mode_mostly_changes": ["O8–H12", "N3–H12"], "free_energy_at_25_C_kJ_per_mol": {"ωB97M-V": -13.7, "PBE0-D3(BJ)": -14.5, "r²SCAN-D4": -30.2, "LC-ωPBE-D3(BJ)": -17.2, "CCSD(T)": -6.3, "ωB97M-V in C-PCM": 0.0}, "energy_without_thermal_terms_by_ωB97M-V_kJ_per_mol": -88.2, "centre": "Si2", "centre's_charge": 1.81, "centre's_neighbours": [{"atoms": "Si2–N5", "group": "NH₂(Si), which leaves", "length_ang": 1.988, "bond_order": 0.42, "charge": -0.94, "hydrogen_bonds_accepted": 0}, {"atoms": "Si2–N1", "group": "NH₃", "length_ang": 1.982, "bond_order": 0.43, "charge": -0.76, "hydrogen_bonds_accepted": 0, "angle_from_the_leaving_atom": 175}, {"atoms": "Si2–N3", "group": "NH₃", "length_ang": 1.873, "bond_order": 0.55, "charge": -0.87, "hydrogen_bonds_accepted": 0, "angle_from_the_leaving_atom": 90}, {"atoms": "Si2–O4", "group": "OH", "length_ang": 1.724, "bond_order": 0.61, "charge": -0.96, "hydrogen_bonds_accepted": 0, "angle_from_the_leaving_atom": 92}, {"atoms": "Si2–F7", "group": "F", "length_ang": 1.731, "bond_order": 0.47, "charge": -0.64, "hydrogen_bonds_accepted": 0, "angle_from_the_leaving_atom": 88}, {"atoms": "Si2–O9", "group": "OH", "length_ang": 1.737, "bond_order": 0.61, "charge": -0.95, "hydrogen_bonds_accepted": 0, "angle_from_the_leaving_atom": 90}], "other_changing_bonds": [{"atoms": "N3–H12", "length_ang": 1.256, "bond_order": 0.48}, {"atoms": "O8–H12", "length_ang": 1.26, "bond_order": 0.39}]}, {"point": "intermediate 6", "what": "an adduct", "molecules": "Si₂H₁₂N₃O₂F + H₂O", "free_energy_at_25_C_kJ_per_mol": {"ωB97M-V": -26.2, "PBE0-D3(BJ)": -19.2, "r²SCAN-D4": -31.8, "LC-ωPBE-D3(BJ)": -24.9, "CCSD(T)": -20.2, "ωB97M-V in C-PCM": -17.3}, "energy_without_thermal_terms_by_ωB97M-V_kJ_per_mol": -107.3, "centre": "Si2", "centre's_charge": 1.8, "centre's_neighbours": [{"atoms": "Si2–N5", "group": "NH₂(Si), which leaves", "length_ang": 2.012, "bond_order": 0.4, "charge": -0.93, "hydrogen_bonds_accepted": 0}, {"atoms": "Si2–N1", "group": "NH₃", "length_ang": 1.987, "bond_order": 0.42, "charge": -0.75, "hydrogen_bonds_accepted": 0, "angle_from_the_leaving_atom": 174}, {"atoms": "Si2–N3", "group": "NH₂", "length_ang": 1.807, "bond_order": 0.63, "charge": -1.0, "hydrogen_bonds_accepted": 1, "angle_from_the_leaving_atom": 93}, {"atoms": "Si2–O4", "group": "OH", "length_ang": 1.75, "bond_order": 0.58, "charge": -0.94, "hydrogen_bonds_accepted": 0, "angle_from_the_leaving_atom": 90}, {"atoms": "Si2–F7", "group": "F", "length_ang": 1.744, "bond_order": 0.47, "charge": -0.66, "hydrogen_bonds_accepted": 0, "angle_from_the_leaving_atom": 86}, {"atoms": "Si2–O9", "group": "OH", "length_ang": 1.743, "bond_order": 0.6, "charge": -0.96, "hydrogen_bonds_accepted": 0, "angle_from_the_leaving_atom": 90}]}, {"point": "saddle 7", "what": "Between the two ends of its descents, Si2–N5 breaks.", "unstable_mode_per_cm": "86i", "that_mode_mostly_changes": ["Si2–N5"], "free_energy_at_25_C_kJ_per_mol": {"ωB97M-V": -18.6, "PBE0-D3(BJ)": -11.3, "r²SCAN-D4": -24.6, "LC-ωPBE-D3(BJ)": -13.5, "CCSD(T)": -11.3, "ωB97M-V in C-PCM": -9.6}, "energy_without_thermal_terms_by_ωB97M-V_kJ_per_mol": -94.1, "centre": "Si2", "centre's_charge": 1.83, "centre's_neighbours": [{"atoms": "Si2–N5", "group": "NH₂(Si), which leaves", "length_ang": 2.53, "bond_order": 0.16, "charge": -0.98, "hydrogen_bonds_accepted": 0}, {"atoms": "Si2–N1", "group": "NH₂", "length_ang": 1.784, "bond_order": 0.67, "charge": -1.0, "hydrogen_bonds_accepted": 1, "angle_from_the_leaving_atom": 173}, {"atoms": "Si2–N3", "group": "NH₃", "length_ang": 1.954, "bond_order": 0.45, "charge": -0.75, "hydrogen_bonds_accepted": 0, "angle_from_the_leaving_atom": 77}, {"atoms": "Si2–O4", "group": "OH", "length_ang": 1.717, "bond_order": 0.65, "charge": -0.94, "hydrogen_bonds_accepted": 0, "angle_from_the_leaving_atom": 81}, {"atoms": "Si2–F7", "group": "F", "length_ang": 1.706, "bond_order": 0.5, "charge": -0.63, "hydrogen_bonds_accepted": 0, "angle_from_the_leaving_atom": 82}, {"atoms": "Si2–O9", "group": "OH", "length_ang": 1.712, "bond_order": 0.63, "charge": -0.95, "hydrogen_bonds_accepted": 0, "angle_from_the_leaving_atom": 84}]}, {"point": "the products' complex", "molecules": "SiH₇N₂O₂F + SiH₅N + H₂O", "free_energy_at_25_C_kJ_per_mol": {"ωB97M-V": -74.9, "PBE0-D3(BJ)": -70.8, "r²SCAN-D4": -81.4, "LC-ωPBE-D3(BJ)": -71.2, "CCSD(T)": -73.5, "ωB97M-V in C-PCM": -68.0}, "energy_without_thermal_terms_by_ωB97M-V_kJ_per_mol": -146.8, "centre": "Si2", "centre's_charge": 1.86, "centre's_neighbours": [{"atoms": "Si2–N5", "group": "NH₂(Si), which leaves", "length_ang": 4.152, "bond_order": 0, "charge": -1.02, "hydrogen_bonds_accepted": 1}, {"atoms": "Si2–N1", "group": "NH₃", "length_ang": 1.974, "bond_order": 0.41, "charge": -0.77, "hydrogen_bonds_accepted": 0}, {"atoms": "Si2–N3", "group": "NH₂", "length_ang": 1.71, "bond_order": 0.82, "charge": -1.05, "hydrogen_bonds_accepted": 0}, {"atoms": "Si2–O4", "group": "OH", "length_ang": 1.689, "bond_order": 0.66, "charge": -0.9, "hydrogen_bonds_accepted": 1}, {"atoms": "Si2–F7", "group": "F", "length_ang": 1.711, "bond_order": 0.5, "charge": -0.65, "hydrogen_bonds_accepted": 0}, {"atoms": "Si2–O9", "group": "OH", "length_ang": 1.683, "bond_order": 0.68, "charge": -0.91, "hydrogen_bonds_accepted": 1}]}], "another_path": {"mechanism": "associative: the centre takes a new group, and the bond breaks afterwards", "points": ["the reactants' complex", {"point": "saddle 8", "what": "Between the two ends of its descents, Si2–O9 forms and H23 moves from O9 to F7.", "unstable_mode_per_cm": "131i", "that_mode_mostly_changes": ["Si2–O9"], "free_energy_at_25_C_kJ_per_mol": {"ωB97M-V": 21.1, "PBE0-D3(BJ)": 23.1, "r²SCAN-D4": 14.6, "LC-ωPBE-D3(BJ)": 19.9, "CCSD(T)": 30.8, "ωB97M-V in C-PCM": 31.6}, "energy_without_thermal_terms_by_ωB97M-V_kJ_per_mol": -46.0, "centre": "Si2", "centre's_charge": 1.79, "centre's_neighbours": [{"atoms": "Si2–N5", "group": "NH(Si), which leaves", "length_ang": 1.712, "bond_order": 0.77, "charge": -1.2, "hydrogen_bonds_accepted": 0}, {"atoms": "Si2–N1", "group": "NH₂", "length_ang": 1.697, "bond_order": 0.85, "charge": -1.04, "hydrogen_bonds_accepted": 0, "angle_from_the_leaving_atom": 120}, {"atoms": "Si2–N3", "group": "NH₃", "length_ang": 1.891, "bond_order": 0.5, "charge": -0.77, "hydrogen_bonds_accepted": 0, "angle_from_the_leaving_atom": 99}, {"atoms": "Si2–O4", "group": "OH", "length_ang": 1.634, "bond_order": 0.79, "charge": -0.94, "hydrogen_bonds_accepted": 0, "angle_from_the_leaving_atom": 116}, {"atoms": "Si2–O9", "group": "OH₂", "length_ang": 2.422, "bond_order": 0.17, "charge": -0.76, "hydrogen_bonds_accepted": 0, "angle_from_the_leaving_atom": 84}]}, "intermediate 2", "saddle 3", "intermediate 3", "saddle 4", "intermediate 4", "saddle 5", "intermediate 5", "saddle 6", "intermediate 6", "saddle 7", "the products' complex"]}, "other_minima": [{"point": "intermediate 7", "what": "an adduct", "molecules": "Si₂H₁₀N₃OF + 2 H₂O", "free_energy_at_25_C_kJ_per_mol": {"ωB97M-V": -48.4, "PBE0-D3(BJ)": -47.2, "r²SCAN-D4": -54.9, "LC-ωPBE-D3(BJ)": -47.0, "CCSD(T)": -45.5, "ωB97M-V in C-PCM": -41.7}, "energy_without_thermal_terms_by_ωB97M-V_kJ_per_mol": -124.2, "centre": "Si2", "centre's_charge": 1.81, "centre's_neighbours": [{"atoms": "Si2–N5", "group": "NH(Si), which leaves", "length_ang": 1.736, "bond_order": 0.74, "charge": -1.19, "hydrogen_bonds_accepted": 0}, {"atoms": "Si2–N1", "group": "NH₂", "length_ang": 1.751, "bond_order": 0.73, "charge": -1.01, "hydrogen_bonds_accepted": 1, "angle_from_the_leaving_atom": 120}, {"atoms": "Si2–N3", "group": "NH₃", "length_ang": 1.977, "bond_order": 0.43, "charge": -0.78, "hydrogen_bonds_accepted": 0, "angle_from_the_leaving_atom": 90}, {"atoms": "Si2–O4", "group": "OH", "length_ang": 1.683, "bond_order": 0.7, "charge": -0.92, "hydrogen_bonds_accepted": 0, "angle_from_the_leaving_atom": 120}, {"atoms": "Si2–F7", "group": "F", "length_ang": 1.728, "bond_order": 0.47, "charge": -0.64, "hydrogen_bonds_accepted": 0, "angle_from_the_leaving_atom": 90}]}], "ways_into_side_wells": [{"from": "the reactants' complex", "to": "intermediate 7", "point": "saddle 9", "what": "Between the two ends of its descents, Si2–F7 forms.", "unstable_mode_per_cm": "121i", "that_mode_mostly_changes": ["Si2–F7"], "free_energy_at_25_C_kJ_per_mol": {"ωB97M-V": 18.4, "PBE0-D3(BJ)": 22.9, "r²SCAN-D4": 13.5, "LC-ωPBE-D3(BJ)": 22.1, "CCSD(T)": 28.2, "ωB97M-V in C-PCM": 27.0}, "energy_without_thermal_terms_by_ωB97M-V_kJ_per_mol": -53.3, "centre": "Si2", "centre's_charge": 1.82, "centre's_neighbours": [{"atoms": "Si2–N5", "group": "NH(Si), which leaves", "length_ang": 1.7, "bond_order": 0.82, "charge": -1.18, "hydrogen_bonds_accepted": 0}, {"atoms": "Si2–N1", "group": "NH₃", "length_ang": 1.859, "bond_order": 0.52, "charge": -0.79, "hydrogen_bonds_accepted": 0, "angle_from_the_leaving_atom": 112}, {"atoms": "Si2–N3", "group": "NH₂", "length_ang": 1.717, "bond_order": 0.81, "charge": -1.06, "hydrogen_bonds_accepted": 0, "angle_from_the_leaving_atom": 104}, {"atoms": "Si2–O4", "group": "OH", "length_ang": 1.648, "bond_order": 0.76, "charge": -0.91, "hydrogen_bonds_accepted": 0, "angle_from_the_leaving_atom": 125}, {"atoms": "Si2–F7", "group": "F", "length_ang": 2.324, "bond_order": 0.15, "charge": -0.69, "hydrogen_bonds_accepted": 1, "angle_from_the_leaving_atom": 77}]}], "net_reaction": {"about": "That bond's reaction with the neutral reagent, between separate molecules in the continuum with no explicit water, each at 1 mol/L but for water, which is pure. Against eight measured equilibria, ωB97M-V's net reactions are 28 kJ/mol (109%) too favourable for the four in which HF replaces a borate's OH, and 6 (47%) off on average for the rest. Against the NBS tables (Wagman et al., J. Phys. Chem. Ref. Data 11, Suppl. 2, 1982), ωB97M-V in SMD hydrates a lone HF 14 kJ/mol (43%) too weakly, and a water 4 kJ/mol (16%) too strongly, which by itself makes the side with HF too high.", "smiles": "F + N[Si](N)(O)N[SiH3] >> N[SiH3] + N[Si](N)(O)F", "free_energy_at_25_C_kJ_per_mol": {"ωB97M-V": -82.7, "PBE0-D3(BJ)": -78.6, "r²SCAN-D4": -87.0, "LC-ωPBE-D3(BJ)": -78.6, "CCSD(T)": -80.7, "ωB97M-V in C-PCM": -83.0}, "energy_without_thermal_terms_by_ωB97M-V_kJ_per_mol": -74.8}, "other_saddles_or_held_points": {"about": "These are the structures' own B3LYP-D4 energies, with no thermal terms, above the reactants' complex. None is on the paths above.", "list": [{"between": ["the products' complex", "an adduct"], "is_a_saddle": true, "energy_kJ_per_mol": 27.8, "changing_bonds_ang": ["Si–N 2.48"]}, {"between": ["the products' complex", "intermediate 5"], "is_a_saddle": true, "energy_kJ_per_mol": 28.3, "changing_bonds_ang": ["Si–N 2.98", "O–H 1.46", "O–H 1.06"]}, {"between": ["an adduct", "an adduct"], "is_a_saddle": true, "energy_kJ_per_mol": 35.8, "changing_bonds_ang": ["O–H 1.16", "O–H 1.27"]}, {"between": ["intermediate 7", "an adduct"], "is_a_saddle": true, "energy_kJ_per_mol": 38.1, "changing_bonds_ang": ["N–H 1.21", "O–H 1.32"]}]}, "starts_in_the_search": 10111, "doubts": ["Some of these results are doubtful; see the notes after them."], "series": ["Si–NHSiH₃, with NH₂ or OH on the centre, in which what changes is the number of OH groups on the centre", "Si(NH₂)₂(OH)–NHSiH₃ with each etchant"], "structures_ang": {"the separate cluster": ["N -0.468 0.579 2.081", "Si -0.015 0.574 0.437", "N 1.290 1.677 0.331", "O -1.118 1.071 -0.710", "N 0.180 -1.072 -0.034", "Si -0.251 -1.839 -1.521", "H -0.494 1.441 2.620", "H -1.112 -0.114 2.453", "H 1.650 1.953 -0.581", "H 2.042 1.643 1.017", "H -1.260 2.024 -0.802", "H 0.674 -1.667 0.631", "H -1.722 -1.955 -1.709", "H 0.326 -3.207 -1.509", "H 0.279 -1.109 -2.703"], "the reactants' complex": ["N 0.975 -2.181 -1.407", "Si 0.573 -0.958 -0.321", "N 1.742 0.467 -0.364", "O 0.782 -1.548 1.178", "N -0.908 -0.253 -0.747", "Si -2.254 -0.961 -1.582", "F 1.010 2.168 1.506", "O 0.613 0.229 3.154", "O -1.340 2.461 0.424", "H 1.644 -2.911 -1.172", "H 0.859 -2.077 -2.412", "H 2.709 0.177 -0.174", "H 1.753 0.943 -1.274", "H 0.693 -0.932 1.964", "H -1.086 0.700 -0.391", "H -1.916 -1.298 -2.989", "H -3.353 0.034 -1.574", "H -2.721 -2.212 -0.930", "H 1.492 1.203 0.373", "H 0.737 1.051 2.594", "H -0.281 0.298 3.522", "H -0.440 2.427 0.851", "H -1.283 3.174 -0.228"], "saddle 1": ["N 1.864 1.813 -0.742", "Si 0.528 1.027 -0.061", "N -0.198 2.624 0.707", "O -0.887 0.686 -0.810", "N 0.734 0.120 1.382", "Si -0.385 -0.973 2.118", "F -0.819 -1.405 -2.280", "O -2.175 -3.376 -1.246", "O 1.376 -0.728 -1.225", "H 2.036 2.810 -0.645", "H 2.543 1.344 -1.329", "H -0.461 3.327 0.007", "H 0.448 3.080 1.361", "H -0.952 -0.119 -1.402", "H 1.671 0.134 1.786", "H -1.727 -0.346 2.221", "H 0.115 -1.301 3.476", "H -0.548 -2.243 1.360", "H -1.049 2.414 1.241", "H -1.666 -2.627 -1.660", "H -2.741 -3.712 -1.956", "H 0.601 -1.153 -1.706", "H 1.693 -1.396 -0.598"], "intermediate 1": ["N 1.279 1.960 -0.856", "Si 0.085 0.960 -0.138", "N -0.779 2.538 0.650", "O -1.354 0.668 -0.937", "N 0.270 0.220 1.420", "Si 0.846 -1.360 1.808", "F -0.680 -1.542 -2.455", "O -1.881 -3.400 -0.970", "O 0.848 -0.581 -0.930", "H 1.394 2.945 -0.637", "H 2.052 1.606 -1.411", "H -0.181 3.055 1.303", "H -1.628 2.284 1.165", "H -1.361 -0.076 -1.570", "H -0.018 0.761 2.234", "H 0.778 -1.484 3.289", "H 2.254 -1.603 1.398", "H 0.022 -2.455 1.229", "H -1.072 3.204 -0.073", "H -1.438 -2.720 -1.534", "H -1.448 -3.312 -0.107", "H 1.779 -0.587 -1.199", "H 0.231 -1.084 -1.679"], "saddle 2": ["N 1.892 1.569 -0.635", "Si 0.418 0.845 -0.125", "N -0.211 2.634 0.476", "O -0.921 0.863 -1.144", "N 0.160 0.208 1.472", "Si 0.368 -1.424 1.993", "F -0.449 -1.901 -2.274", "O -2.767 -2.556 -0.992", "O 0.922 -0.805 -0.728", "H 2.175 2.513 -0.392", "H 2.661 1.039 -1.033", "H -0.232 3.302 -0.301", "H 0.371 3.051 1.210", "H -1.020 0.108 -1.743", "H -0.156 0.844 2.202", "H -0.528 -2.395 1.313", "H 0.038 -1.452 3.445", "H 1.759 -1.927 1.844", "H -1.166 2.593 0.845", "H -1.945 -2.326 -1.479", "H -3.483 -2.337 -1.606", "H 0.250 -1.424 -1.549", "H 1.864 -1.020 -0.798"], "intermediate 2": ["N -0.097 1.969 0.048", "Si -0.249 0.181 0.169", "N -2.074 0.536 0.988", "O 0.084 -0.490 1.664", "N -1.031 -0.723 -1.084", "Si -0.245 -1.712 -2.264", "F 0.624 2.978 2.167", "O 2.900 -1.259 1.449", "O 1.366 -0.123 -0.429", "H -0.957 2.466 -0.198", "H 0.611 2.268 -0.628", "H -2.008 1.130 1.821", "H -2.506 -0.340 1.297", "H 0.995 -0.819 1.777", "H -2.048 -0.768 -1.108", "H -1.318 -2.330 -3.089", "H 0.565 -2.811 -1.676", "H 0.643 -0.945 -3.177", "H -2.744 0.988 0.357", "H 2.516 -0.879 0.620", "H 3.000 -2.206 1.269", "H 1.670 0.371 -1.202", "H 0.303 2.516 1.229"], "saddle 3": ["N -0.096 1.975 0.049", "Si -0.241 0.178 0.176", "N -2.062 0.536 0.999", "O 0.098 -0.483 1.672", "N -1.025 -0.719 -1.078", "Si -0.244 -1.709 -2.262", "F 0.565 3.005 2.159", "O 2.896 -1.283 1.446", "O 1.372 -0.116 -0.424", "H -0.957 2.458 -0.222", "H 0.619 2.271 -0.620", "H -1.994 1.132 1.829", "H -2.492 -0.340 1.312", "H 1.010 -0.815 1.782", "H -2.042 -0.764 -1.100", "H -1.320 -2.322 -3.085", "H 0.564 -2.810 -1.675", "H 0.646 -0.942 -3.173", "H -2.735 0.985 0.369", "H 2.524 -0.887 0.620", "H 2.989 -2.228 1.252", "H 1.668 0.365 -1.209", "H 0.258 2.514 1.183"], "intermediate 3": ["N -0.584 2.425 0.223", "Si -0.059 0.534 -0.024", "N 0.441 -1.375 -0.345", "O -1.196 0.088 1.100", "N 1.543 0.915 0.502", "Si 2.941 -0.026 0.908", "F -1.652 -1.614 -2.140", "O -2.929 -1.788 0.081", "O -0.555 0.662 -1.602", "H -0.067 3.076 -0.378", "H -0.475 2.756 1.186", "H -0.318 -1.789 -0.918", "H 0.539 -1.946 0.499", "H -1.831 -0.624 0.833", "H 1.705 1.903 0.698", "H 3.497 -0.744 -0.271", "H 2.640 -1.061 1.932", "H 3.966 0.905 1.435", "H 1.291 -1.504 -0.904", "H -2.536 -1.752 -0.843", "H -3.815 -1.404 0.001", "H -1.574 2.537 -0.014", "H -0.972 -0.174 -1.960"], "saddle 4": ["N -0.743 2.026 0.289", "Si 0.116 0.371 -0.356", "N 0.447 -1.417 -1.148", "O -0.542 -0.387 0.987", "N 1.737 0.730 0.117", "Si 2.546 0.245 1.556", "F -2.287 -0.112 -1.337", "O -2.582 -2.102 0.175", "O -0.040 0.968 -1.924", "H -0.356 2.867 -0.148", "H -0.664 2.137 1.304", "H -0.410 -1.808 -1.552", "H 0.799 -2.100 -0.471", "H -1.197 -1.105 0.841", "H 2.271 1.323 -0.518", "H 2.566 -1.233 1.720", "H 1.930 0.803 2.791", "H 3.948 0.730 1.478", "H 1.130 -1.358 -1.908", "H -2.589 -1.325 -0.473", "H -3.382 -2.003 0.711", "H -1.743 2.006 0.068", "H -0.953 0.744 -2.202"], "intermediate 4": ["N 1.300 0.380 -1.423", "Si 0.551 -0.518 0.183", "N -0.050 -1.567 1.755", "O -0.431 -1.546 -0.858", "N -0.785 0.656 0.334", "Si -0.795 2.160 1.139", "F 1.856 -1.670 0.028", "O -1.882 -0.480 -2.872", "O 1.551 0.469 1.212", "H 2.144 -0.080 -1.776", "H 0.626 0.400 -2.193", "H -0.063 -0.988 2.598", "H -0.998 -1.929 1.621", "H 0.044 -2.333 -1.156", "H 2.444 0.119 1.321", "H -2.134 2.784 0.932", "H -0.585 2.084 2.614", "H 0.214 3.136 0.633", "H 0.553 -2.371 1.951", "H -1.654 0.406 -0.132", "H -1.356 -0.874 -2.127", "H 1.551 1.350 -1.218", "H -2.104 0.411 -2.565"], "saddle 5": ["N -0.189 1.316 1.066", "Si 0.205 0.389 -0.603", "N -0.019 2.172 -1.461", "O 0.556 -0.329 -2.136", "N 0.218 -1.276 0.343", "Si -1.164 -2.373 0.187", "F -1.497 0.218 -0.814", "O 0.473 -0.751 2.816", "O 1.864 0.719 -0.278", "H 0.051 0.700 1.881", "H -1.177 1.570 1.152", "H 1.411 -0.755 3.056", "H 0.115 2.085 -2.472", "H -0.221 -0.681 -2.589", "H 0.385 -1.085 1.504", "H -2.302 -1.830 0.958", "H -0.767 -3.677 0.779", "H -1.544 -2.602 -1.225", "H -0.948 2.582 -1.323", "H 1.073 -1.765 0.057", "H 0.354 2.176 1.179", "H 0.668 2.859 -1.135", "H 2.455 0.339 -0.942"], "intermediate 5": ["N -0.515 -0.761 -2.076", "Si -0.780 0.210 -0.369", "N -0.993 1.025 1.370", "O -0.270 1.686 -1.088", "N 1.086 -0.130 0.044", "Si 1.604 -1.762 0.542", "F -1.129 -1.314 0.356", "O 1.646 1.407 2.073", "O -2.439 0.470 -0.775", "H -0.721 -1.762 -1.998", "H -1.161 -0.385 -2.775", "H -1.464 0.406 2.036", "H -1.563 1.871 1.299", "H -1.007 2.203 -1.439", "H 1.655 0.195 -0.746", "H 1.083 -2.040 1.894", "H 1.162 -2.779 -0.437", "H 3.087 -1.753 0.581", "H -0.064 1.300 1.786", "H 1.392 0.560 0.875", "H 2.002 2.259 1.783", "H 0.423 -0.682 -2.480", "H -3.032 -0.223 -0.456"], "saddle 6": ["N -0.821 2.140 -1.274", "Si 0.054 0.524 -0.530", "N -1.623 -0.093 0.031", "O -0.162 -0.354 -1.997", "N 0.919 -1.024 0.370", "Si 1.718 -0.750 1.948", "F 0.189 1.381 0.968", "O -1.456 -2.461 0.855", "O 1.608 1.109 -1.042", "H -1.618 1.915 -1.878", "H -0.163 2.678 -1.844", "H -1.603 -1.283 0.435", "H -2.305 -0.082 -0.731", "H 0.600 -0.284 -2.588", "H 1.589 -1.407 -0.304", "H 2.677 0.366 1.838", "H 0.678 -0.506 2.965", "H 2.456 -1.990 2.290", "H -2.018 0.479 0.780", "H 0.189 -1.765 0.493", "H -1.167 2.771 -0.545", "H -1.777 -3.048 0.154", "H 2.037 1.682 -0.395"], "intermediate 6": ["N -0.596 2.577 0.605", "Si -0.393 0.611 0.404", "N 1.270 0.728 -0.293", "O -1.089 0.696 -1.199", "N -0.397 -1.398 0.285", "Si -0.792 -2.105 -1.315", "F -1.998 0.464 1.071", "O 2.610 -1.640 -0.398", "O 0.282 0.504 2.008", "H -0.522 3.061 -0.294", "H 0.119 2.972 1.222", "H 3.303 -1.575 0.275", "H 1.912 1.260 0.295", "H -2.054 0.712 -1.183", "H -1.048 -1.745 0.997", "H -0.593 -3.573 -1.191", "H -2.213 -1.854 -1.620", "H 0.130 -1.591 -2.341", "H 1.294 1.153 -1.220", "H 0.531 -1.723 0.580", "H -1.504 2.829 1.005", "H 2.143 -0.738 -0.379", "H -0.395 0.380 2.685"], "saddle 7": ["N -2.145 -0.664 0.339", "Si -0.567 0.166 0.405", "N -0.006 -0.285 -1.411", "O -0.461 0.810 1.994", "N 1.774 1.118 0.292", "Si 3.033 0.068 0.906", "F 0.296 -1.234 0.856", "O -2.592 -1.732 -2.128", "O -1.016 1.681 -0.256", "H -2.926 -0.035 0.532", "H -3.221 -1.157 -2.589", "H 0.807 -0.905 -1.429", "H -0.764 -0.774 -1.910", "H -0.155 0.165 2.645", "H 1.575 1.921 0.890", "H 2.681 -0.337 2.284", "H 4.367 0.730 0.947", "H 3.138 -1.106 0.009", "H 0.227 0.545 -1.962", "H 1.956 1.486 -0.645", "H -2.516 -1.344 -1.196", "H -2.220 -1.438 1.001", "H -1.265 2.320 0.425"], "the products' complex": ["N 1.099 -0.992 -0.628", "Si 1.780 0.435 0.555", "N 3.234 -0.442 0.760", "O 1.537 1.468 -0.759", "N -2.361 0.328 0.271", "Si -3.179 -1.159 -0.084", "F 2.318 1.710 1.561", "O -1.021 1.504 -1.969", "O 0.416 0.142 1.497", "H 1.719 -1.169 -1.424", "H 0.981 -1.883 -0.137", "H -0.114 1.539 -1.597", "H 3.444 -1.343 0.341", "H 1.798 2.383 -0.582", "H -2.922 1.071 0.692", "H -2.220 -2.040 -0.795", "H -3.688 -1.903 1.104", "H -4.338 -0.858 -0.960", "H 3.988 -0.099 1.346", "H -1.471 0.253 0.781", "H 0.186 -0.751 -1.023", "H -1.554 1.105 -1.237", "H 0.367 0.700 2.286"], "saddle 8": ["N 1.544 1.781 -0.262", "Si 0.062 0.954 -0.237", "N -1.003 2.444 0.232", "O -0.748 0.660 -1.625", "N -0.310 -0.081 1.075", "Si 0.706 -1.143 1.988", "F -0.453 -1.770 -2.366", "O -2.112 -2.812 -0.632", "O 1.470 -0.888 -0.939", "H 1.644 2.683 0.197", "H 2.438 1.312 -0.365", "H -0.727 2.873 1.124", "H -1.992 2.186 0.328", "H -0.696 -0.270 -1.998", "H -1.303 -0.130 1.316", "H 0.751 -2.536 1.474", "H 0.168 -1.209 3.373", "H 2.086 -0.608 2.030", "H -0.971 3.187 -0.477", "H -2.116 -2.179 0.101", "H -1.477 -2.422 -1.291", "H 2.209 -0.649 -1.520", "H 0.828 -1.385 -1.525"], "intermediate 7": ["N 0.667 -1.376 -0.990", "Si -0.868 -0.799 -0.378", "N -0.290 -1.279 1.451", "O -2.137 -1.879 -0.141", "N -1.043 0.856 0.114", "Si -1.444 2.189 -0.905", "F -1.396 -0.394 -1.972", "O 2.002 0.483 2.078", "O 2.487 0.707 -0.626", "H 1.163 -2.103 -0.476", "H 0.690 -1.601 -1.984", "H 0.547 -0.751 1.754", "H -0.072 -2.276 1.540", "H -2.734 -1.943 -0.901", "H -0.815 1.111 1.073", "H -2.807 2.105 -1.493", "H -0.489 2.387 -2.028", "H -1.397 3.412 -0.058", "H -1.028 -1.090 2.136", "H 2.251 0.625 1.131", "H 2.793 0.109 2.492", "H 1.818 -0.011 -0.827", "H 2.101 1.518 -0.991"], "saddle 9": ["N -0.683 -1.529 -0.047", "Si 1.049 -1.012 -0.485", "N 2.032 -2.289 0.105", "O 1.206 -1.210 -2.114", "N 1.562 0.349 0.394", "Si 1.124 2.022 0.238", "F -0.293 0.689 -1.327", "O -2.104 0.117 1.817", "O -2.691 1.282 -0.588", "H -1.323 -1.422 -0.841", "H -0.722 -2.511 0.249", "H 2.212 -2.377 1.103", "H 1.980 -3.209 -0.328", "H 0.661 -0.561 -2.589", "H 2.355 0.172 1.012", "H 2.046 2.694 1.208", "H 1.420 2.653 -1.071", "H -0.237 2.382 0.694", "H -1.763 1.107 -0.920", "H -2.393 0.651 1.034", "H -1.098 -0.959 0.726", "H -2.792 2.245 -0.606", "H -1.547 0.717 2.334"]}, "notes_on_the_results": {"doubts": ["By ωB97M-V, the way into intermediate 7 is within 4 kJ/mol of the highest top still to be crossed, so it's uncertain whether that minimum is reached. With it the barrier is 64 kJ/mol."]}, "run_times": ["search by a learned potential (OrbMol-v2) plus a model of solvation, 4 runs (8 to 23 atoms): 65 to 2,265 s each on 16 vCPUs (AMD EPYC, Intel Xeon).", "convergence of saddles, with the descents to their ends, by B3LYP-D4 in C-PCM water, in PySCF, 16 runs (23 atoms): 52 to 3,470 s each on 8 vCPUs (AMD EPYC, Intel Xeon).", "relaxation of the lowest candidates by B3LYP-D4 in C-PCM water, in PySCF, 9 runs (23 atoms): 177 to 528 s each on 8 vCPUs (AMD EPYC, Intel Xeon).", "vibrations by B3LYP-D4 in C-PCM water, in PySCF, 19 runs (15 to 23 atoms): 123 to 689 s each on 16 vCPUs (AMD EPYC, Intel Xeon).", "def2-TZVPD single points in PySCF, in four functionals in SMD water, and in ωB97M-V also in C-PCM and a vacuum, 28 runs (2 to 23 atoms): 11 to 606 s each on 4 vCPUs (AMD EPYC, Intel Xeon).", "relaxation of the lowest candidates by B3LYP-D4 in C-PCM water, in PySCF, 5 runs (2 to 15 atoms): 12 to 186 s each on 4 vCPUs (AMD EPYC).", "vibrations by B3LYP-D4 in C-PCM water, in PySCF, 4 runs (2 to 10 atoms): 7 to 106 s each on 4 vCPUs (AMD EPYC).", "search by a learned potential (OrbMol-v2) plus a model of solvation, 3 runs (2 to 10 atoms): 11 to 41 s each on 4 vCPUs (AMD EPYC)."]}